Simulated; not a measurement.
{"title": "AsH₂C(CH₃)₃(g) + Cl* → AsHC(CH₃)₃* + HCl(g), at a surface In atom on InP(111)A-2×2", "sort": "exchange with a surface group", "process": "epitaxy on InP from the vapour, or its doping, pretreatment or contamination", "equation": "AsH₂C(CH₃)₃(g) + Cl* → AsHC(CH₃)₃* + HCl(g)", "surface": "InP(111)A-2×2: one In vacancy in each 2×2 unit. It is clean but for the reacting site. The site is two bonded surface atoms (In and P), of which the first bears Cl and the second H. The step takes place at the first of those two atoms. In the equation, * marks a group on the surface.", "molecules": ["tert-butylarsine"], "series": [{"series": "exchange with a surface group, as the reaction changes (crystal: InP; face: (111)A-2×2; cover of the other sites: none; other atom's group: H; at a surface In atom)", "what_changes": "the reaction", "here": "AsH₂C(CH₃)₃(g) + Cl* → AsHC(CH₃)₃* + HCl(g)"}, {"series": "exchange with a surface group, as the face changes (reaction: AsH₂C(CH₃)₃(g) + Cl* → AsHC(CH₃)₃* + HCl(g); crystal: InP; cover of the other sites: none; other atom's group: H; at a surface In atom)", "what_changes": "the face", "here": "(111)A-2×2"}, {"series": "exchange with a surface group, as the crystal changes (reaction: AsH₂C(CH₃)₃(g) + Cl* → AsHC(CH₃)₃* + HCl(g); face: (111)A-2×2; cover of the other sites: none; other atom's group: H)", "what_changes": "the crystal", "here": "InP, at a surface In atom"}], "method": {"slab": "The slab has 8 atomic layers, and was built at the bulk's r²SCAN+rVV10 lattice constants. Its lowest two layers are held, as is the underside's ending of H on three dangling bonds in four. The top's reconstruction and cover were chosen, and weren't tested against others. For this record DFT relaxed all but the 33 held atoms of the slab's 104 (In₄₅P₄₈H₁₀Cl), in a periodic cell of 14.42 by 14.42 Å at 60° (1.80 nm²) that is 30 Å high.", "dft": "Plane-wave PAW DFT in our DFT code, with a cutoff of 510 eV (around which the plane waves fade out), a 2×2 mesh of k-points shifted from Γ by 0.5 and 0.5 of a step, Gaussian smearing of 0.02 eV and a dipole correction. Each gas is one molecule in a box, at the same cutoff. Structures were converged on r²SCAN+rVV10's own forces, to 0.03 eV/Å unless a doubt says otherwise, by our optimiser, in which a learned potential only chooses the next point. Each energy is then a single point with a search for lower electronic states, magnetic ones included. The values in HSE06-D3(BJ), rev-vdW-DF2, RPBE and ωB97M-V are such single points on r²SCAN+rVV10's structures, and not those methods' own minima or saddles. RPBE has no dispersion term, so can put a state that dispersion binds, as it does a large adsorbed molecule, far too high. The values on a finer k-mesh are single points on the same structures. VASP 6.6.1 repeated r²SCAN+rVV10's single points, with its own PAW datasets and a cutoff of 600 eV.", "search": "Paths were searched with the potential PET-MAD (PET-MAD-S 1.6, learned from r²SCAN without spin), with D3(BJ) added. From 1 choice of reacting atoms it relaxed 112 poses with the bonds half made, tried to climb from 16 of them to saddles, and drove the bonds from 10 other starts, and found 25 paths, repeats included. One of the lowest paths was then tried in DFT. Each saddle has a negative curvature in DFT, and was followed down on both sides. A lower path, or another reaction altogether, may exist. Any barrier between the gas and the path's start wasn't searched for in DFT. For the adsorbed gas, DFT also began from a like step's form, with this step's elements put in and relaxed on a learned potential.", "zero_point_terms": "They are harmonic, from the vibrations of 10 atoms at and around the reacting bonds, with all the others held. Each is for r²SCAN+rVV10's own states, and needn't suit a method whose value is between others. None is given for a value whose free molecule isn't wholly among those atoms.", "warnings": "The optimiser's points go through the program's interface for dynamics, which can warn of a trajectory's energy whenever the search jumps to an unrelated structure. A real change of electronic state at a given structure shows against its single point, and is then listed as a doubt."}, "known_errors": ["This sort of step hasn't been checked against measurements. Where 17 of our saddles' energies from the gas were set against experiments, mostly for small molecules on silicon and metals, r²SCAN+rVV10 was off by 0.38 eV on average (70% of their mean size), and too low in 16. On the same structures the error was 0.30 eV (55%) in rev-vdW-DF2, 0.28 eV (51%) in RPBE.", "In 94 random steps of this kind, a second search with two to four times the tries found a path more than 0.1 eV lower, or one with no barrier, in 6, where barriers averaged 1.0 eV. Six slower ones hadn't ended, and neither search can find a mechanism that wasn't among its routes.", "On our structures, mostly of non-metals, VASP's single points repeated 133 of r²SCAN+rVV10's barriers to 0.008 eV on average (1% of their mean size), and 159 reaction energies to 0.012 eV (1%). A finer k-mesh moved such values by under 0.01 eV on average (under 1%), and by 0.17 eV at most.", "Energies are electronic ones, extrapolated to no smearing, with no zero-point, thermal or entropy terms and no spin–orbit coupling. They hold for this slab and coverage, and the slab's size wasn't varied for this case."], "doubts": ["Some of these results are doubtful; see the notes after them."], "reacting_bonds": {"site_and_mechanism": "the molecule's H atom bonds to the surface group's Cl atom, and the rest of the molecule stays on the surface", "bonds_to_form": ["H119–Cl104"], "bonds_to_break": ["As105–H119"], "pairs_that_the_search_drew_together": ["As105–In4"], "bonds_free_to_break_or_stay": ["In4–Cl104"]}, "outcome": "One saddle was found on the path. The path's largest rise is from the adsorbed complex to the products apart.", "values": [{"quantity": "barrier", "definition": "The energy of the saddle less that of the adsorbed complex. The path itself starts 0.13 eV above the latter, and no barrier between those two was calculated.", "eV": {"r²SCAN+rVV10": 1.48, "HSE06-D3(BJ)": 1.49, "rev-vdW-DF2": 1.31, "RPBE": 1.35, "ωB97M-V": 1.7, "r²SCAN+rVV10 on a finer k-mesh": 1.48, "r²SCAN+rVV10 in VASP": 1.46}, "agreement": "The slab's 4 methods with dispersion span 0.39 eV, or 26% of r²SCAN+rVV10's value.", "zero_point_term_to_add_eV": {"r²SCAN+rVV10": -0.06}}, {"quantity": "saddle's energy from the gas", "definition": "The energy of the saddle less that of the reactants apart. It's negative where the saddle lies below the gas's level.", "eV": {"r²SCAN+rVV10": 0.42, "HSE06-D3(BJ)": 0.25, "rev-vdW-DF2": 0.41, "RPBE": 1.18, "ωB97M-V": 0.6, "r²SCAN+rVV10 on a finer k-mesh": 0.42, "r²SCAN+rVV10 in VASP": 0.39}, "agreement": "The slab's 4 methods with dispersion agree on the sign, and span 0.35 eV, or 83% of r²SCAN+rVV10's value. RPBE, without dispersion, has the same sign as r²SCAN+rVV10."}, {"quantity": "reverse barrier", "definition": "The energy of the saddle less that of the path's end.", "eV": {"r²SCAN+rVV10": 0.01, "HSE06-D3(BJ)": 0.02, "rev-vdW-DF2": 0.01, "RPBE": 0.0, "ωB97M-V": 0.06, "r²SCAN+rVV10 on a finer k-mesh": 0.01, "r²SCAN+rVV10 in VASP": 0.01}, "agreement": "The slab's 4 methods with dispersion span 0.05 eV.", "zero_point_term_to_add_eV": {"r²SCAN+rVV10": -0.01}}, {"quantity": "largest rise", "definition": "Each method's own largest rise from one state to a later one, between the reactants and the products, among the states that it calculated. In r²SCAN+rVV10 it's from the adsorbed complex to the products apart.", "eV": {"r²SCAN+rVV10": 1.75, "HSE06-D3(BJ)": 1.76, "rev-vdW-DF2": 1.53, "RPBE": 1.35, "ωB97M-V": 1.88, "r²SCAN+rVV10 on a finer k-mesh": 1.75, "r²SCAN+rVV10 in VASP": 1.73}, "agreement": "The slab's 4 methods with dispersion span 0.35 eV, or 20% of r²SCAN+rVV10's value.", "zero_point_term_to_add_eV": {"r²SCAN+rVV10": -0.07}}, {"quantity": "adsorption energy", "definition": "The energy of the adsorbed complex less that of the reactants apart. It's negative where the gas binds, before it reacts. Only places near the reacting sites were searched.", "eV": {"r²SCAN+rVV10": -1.06, "HSE06-D3(BJ)": -1.24, "rev-vdW-DF2": -0.9, "RPBE": -0.17, "ωB97M-V": -1.1, "r²SCAN+rVV10 on a finer k-mesh": -1.06, "r²SCAN+rVV10 in VASP": -1.07}, "agreement": "The slab's 4 methods with dispersion agree on the sign, and span 0.34 eV, or 32% of r²SCAN+rVV10's value. RPBE, without dispersion, has the same sign as r²SCAN+rVV10."}, {"quantity": "reaction energy", "definition": "The energy of the products apart less that of the reactants apart. It's negative where the step releases energy. The surface after was relaxed from this path's end, and may not be in its lowest form.", "eV": {"r²SCAN+rVV10": 0.69, "HSE06-D3(BJ)": 0.52, "rev-vdW-DF2": 0.63, "RPBE": 1.04, "ωB97M-V": 0.79, "r²SCAN+rVV10 on a finer k-mesh": 0.69, "r²SCAN+rVV10 in VASP": 0.66}, "agreement": "The slab's 4 methods with dispersion agree on the sign, and span 0.27 eV, or 39% of r²SCAN+rVV10's value. RPBE, without dispersion, has the same sign as r²SCAN+rVV10."}, {"quantity": "reaction energy to the lowest product found", "definition": "The same equation's energy, to the lowest product of a separate search over sites and conformers, which a learned potential proposed and DFT relaxed. No path to that product was calculated. This case's series take this value. In it In4 is bonded to P17, P14, P13 and As105; As105 is bonded to H120, C106 and In4.", "eV": {"r²SCAN+rVV10": 0.48, "HSE06-D3(BJ)": 0.32, "rev-vdW-DF2": 0.43, "RPBE": 0.8, "ωB97M-V": 0.44, "r²SCAN+rVV10 on a finer k-mesh": 0.48, "r²SCAN+rVV10 in VASP": 0.45}, "agreement": "The slab's 4 methods with dispersion agree on the sign, and span 0.16 eV, or 33% of r²SCAN+rVV10's value. RPBE, without dispersion, has the same sign as r²SCAN+rVV10."}, {"quantity": "reaction energy before anything leaves", "definition": "The energy of the path's end less that of the reactants apart.", "eV": {"r²SCAN+rVV10": 0.41, "HSE06-D3(BJ)": 0.23, "rev-vdW-DF2": 0.4, "RPBE": 1.17, "ωB97M-V": 0.54, "r²SCAN+rVV10 on a finer k-mesh": 0.41, "r²SCAN+rVV10 in VASP": 0.39}, "agreement": "The slab's 4 methods with dispersion agree on the sign, and span 0.31 eV, or 76% of r²SCAN+rVV10's value. RPBE, without dispersion, has the same sign as r²SCAN+rVV10."}, {"quantity": "desorption energy of what leaves", "definition": "The energy of the products apart less that of the path's end. It includes the surface's relaxation afterwards, and no barrier to it was searched for.", "eV": {"r²SCAN+rVV10": 0.27, "HSE06-D3(BJ)": 0.29, "rev-vdW-DF2": 0.23, "RPBE": -0.13, "ωB97M-V": 0.24, "r²SCAN+rVV10 on a finer k-mesh": 0.27, "r²SCAN+rVV10 in VASP": 0.28}, "agreement": "The slab's 4 methods with dispersion agree on the sign, and span 0.06 eV, or 22% of r²SCAN+rVV10's value. RPBE, without dispersion, has the opposite sign to r²SCAN+rVV10.", "zero_point_term_to_add_eV": {"r²SCAN+rVV10": -0.03}}], "rate_constants": {"about": "log₁₀ of rates in s⁻¹ over one saddle at one site, by harmonic transition-state theory. Each takes its method's energies, and r²SCAN+rVV10's quantum vibrations of the atoms that the zero-point terms cover, with those under 50 cm⁻¹ raised to that. The spread is that of the methods with dispersion. It isn't the whole error, since tunnelling, other paths, anharmonic motion and the other atoms' entropy are left out. None is given where a barrier is too low for the theory, or from a molecule that the method binds by under 3kT. They haven't been checked against measurements, and aren't rates of growth or etching.", "tables": [{"of": "From the adsorbed complex over the saddle. The molecule can desorb instead, so this doesn't rank gases by how readily they react. The products lie above this saddle, so the whole step can be far slower.", "rates": [{"celsius": 400, "log10_per_second": {"r²SCAN+rVV10": 2.0, "HSE06-D3(BJ)": 1.9, "rev-vdW-DF2": 3.3, "RPBE": null, "ωB97M-V": 0.4}, "spread_in_decades": 2.9}, {"celsius": 550, "log10_per_second": {"r²SCAN+rVV10": 4.0, "HSE06-D3(BJ)": 3.9, "rev-vdW-DF2": 5.1, "RPBE": null, "ωB97M-V": 2.7}, "spread_in_decades": 2.4}, {"celsius": 700, "log10_per_second": {"r²SCAN+rVV10": 5.4, "HSE06-D3(BJ)": 5.3, "rev-vdW-DF2": 6.3, "RPBE": null, "ωB97M-V": 4.2}, "spread_in_decades": 2.1}]}, {"of": "Backwards from the path's end over the saddle. The molecule can desorb instead, so this doesn't rank gases by how readily they react.", "rates": [{"celsius": 400, "log10_per_second": {"r²SCAN+rVV10": null, "HSE06-D3(BJ)": null, "rev-vdW-DF2": null, "RPBE": null, "ωB97M-V": 11.8}}, {"celsius": 550, "log10_per_second": {"r²SCAN+rVV10": null, "HSE06-D3(BJ)": null, "rev-vdW-DF2": null, "RPBE": null, "ωB97M-V": 11.8}}]}]}, "states": {"about": "All of these are r²SCAN+rVV10's, unless a key names another method. An atom's number is its place in the cell, and a bonded neighbour is any atom within about 1.3 times the sum of the covalent radii, which at a saddle can be a mere contact. Energies count from the surface before the step, with any arriving gas far away. An imaginary wavenumber is from DFT's curvature along a direction that the optimiser's model gave, so its size is a lower limit. Stiff vibrations are the harmonic ones above 1300 cm⁻¹, of the atoms around the reacting bonds alone. A slab's gap and edges are those of the whole thin slab at its k-points, surface states and underside included, so they aren't the material's own. Those points omit Γ, so they can overstate even the slab's gap, and serve only to compare states. Where a molecule has no bound empty level, its LUMO is a state of its box. The dipole is the whole cell's, and is positive where its positive end is on top.", "in_order": [{"state": "the surface before the step", "is": "a minimum", "lengths_Å": {"In4–Cl104": 2.39}, "stiff_vibrations_per_cm": [2375], "bonded_neighbours_Å": {"In4": "Cl104 2.39, P17 2.53, P14 2.58, P13 2.60", "Cl104": "In4 2.39"}, "bader_charges_e": {"In4": 1.13, "Cl104": -0.66}, "gap_eV": {"r²SCAN+rVV10": 1.51, "HSE06-D3(BJ)": 1.9}, "band_edges_from_the_vacuum_eV": {"r²SCAN+rVV10": {"highest_filled": -5.08, "lowest_empty": -3.58}, "HSE06-D3(BJ)": {"highest_filled": -5.28, "lowest_empty": -3.39}}, "dipole_e_Å": -0.42}, {"state": "the arriving gas", "is": "a molecule of AsC₄H₁₁", "lengths_Å": {"As105–H119": 1.52}, "stiff_vibrations_per_cm": [2159, 2173], "bonded_neighbours_Å": {"As105": "H120 1.52, H119 1.52, C106 2.01", "H119": "As105 1.52"}, "bader_charges_e": {"As105": 0.73, "H119": -0.27}, "homo_lumo_gap_eV": {"r²SCAN+rVV10": 5.76, "HSE06-D3(BJ)": 5.99}}, {"state": "the adsorbed complex", "is": "a minimum off the path, the lowest that was found with the gas whole, which may lie at another site", "energy_eV": -1.06, "lengths_Å": {"As105–H119": 1.5, "As105–In3": 2.78, "H108–Cl104": 2.81}, "stiff_vibrations_per_cm": [2214, 2252, 2384], "bonded_neighbours_Å": {"In3": "P15 2.51, P13 2.54, P10 2.56, As105 2.78", "Cl104": "In4 2.44", "As105": "H119 1.50, H120 1.51, C106 1.99, In3 2.78", "H108": "C107 1.09", "H119": "As105 1.50"}, "bader_charges_e": {"In3": 0.91, "Cl104": -0.69, "As105": 0.69, "H108": 0.03, "H119": -0.19, "sum over the atoms from the gas": 0.18}, "gap_eV": {"r²SCAN+rVV10": 1.51, "HSE06-D3(BJ)": 1.91}, "dipole_e_Å": 0.32, "other_bonds_since_the_reactants": "In3–As105 formed"}, {"state": "the path's start", "is": "a minimum", "energy_eV": -0.93, "lengths_Å": {"H119–Cl104": 2.93, "As105–H119": 1.5, "As105–In4": 4.61, "In4–Cl104": 2.43}, "stiff_vibrations_per_cm": [2204, 2242, 2370], "bonded_neighbours_Å": {"In4": "Cl104 2.43, P17 2.53, P14 2.57, P13 2.58", "Cl104": "In4 2.43", "As105": "H119 1.50, H120 1.51, C106 1.99, In5 2.84", "H119": "As105 1.50"}, "bader_charges_e": {"In4": 1.11, "Cl104": -0.68, "As105": 0.69, "H119": -0.2, "sum over the atoms from the gas": 0.15}, "gap_eV": {"r²SCAN+rVV10": 1.51, "HSE06-D3(BJ)": 1.9}, "dipole_e_Å": 0.24, "other_bonds_since_the_reactants": "In5–As105 formed"}, {"state": "the saddle", "is": "a saddle", "energy_eV": 0.42, "lengths_Å": {"H119–Cl104": 1.36, "As105–H119": 2.26, "As105–In4": 3.09, "In4–Cl104": 3.38}, "angles_deg": {"As105–H119–Cl104": 177, "In4–Cl104–H119": 51}, "imaginary_wavenumber_per_cm": 26, "stiff_vibrations_per_cm": [1941, 2155, 2365], "bonded_neighbours_Å": {"In4": "P17 2.51, P14 2.52, P13 2.61, As105 3.09", "Cl104": "H119 1.36", "As105": "H120 1.52, C106 2.02, In5 2.77, In4 3.09", "H119": "Cl104 1.36"}, "bader_charges_e": {"In4": 0.95, "Cl104": -0.44, "As105": 0.14, "H119": 0.28}, "gap_eV": {"r²SCAN+rVV10": 1.47, "HSE06-D3(BJ)": 1.86}, "dipole_e_Å": 0.11, "other_bonds_since_the_reactants": "In5–As105 formed"}, {"state": "the path's end", "is": "a minimum", "energy_eV": 0.41, "lengths_Å": {"H119–Cl104": 1.32, "As105–H119": 2.6, "As105–In4": 2.88, "In4–Cl104": 3.6}, "stiff_vibrations_per_cm": [2156, 2366, 2402], "bonded_neighbours_Å": {"In4": "P17 2.51, P14 2.53, P13 2.62, As105 2.88", "Cl104": "H119 1.32", "As105": "H120 1.52, C106 2.02, In5 2.84, In4 2.88", "H119": "Cl104 1.32"}, "bader_charges_e": {"In4": 0.92, "Cl104": -0.38, "As105": 0.12, "H119": 0.29}, "gap_eV": {"r²SCAN+rVV10": 1.46, "HSE06-D3(BJ)": 1.85}, "dipole_e_Å": 0.23, "other_bonds_since_the_reactants": "In5–As105 formed"}, {"state": "the surface after the step", "is": "a minimum", "lengths_Å": {"As105–In4": 2.74}, "stiff_vibrations_per_cm": [2157, 2364], "bonded_neighbours_Å": {"In4": "P17 2.53, P14 2.55, P13 2.64, As105 2.74", "As105": "H120 1.52, C106 2.01, In4 2.74, In5 2.88"}, "bader_charges_e": {"In4": 0.9, "As105": 0.17}, "gap_eV": {"r²SCAN+rVV10": 1.46, "HSE06-D3(BJ)": 1.85}, "band_edges_from_the_vacuum_eV": {"r²SCAN+rVV10": {"highest_filled": -4.27, "lowest_empty": -2.81}, "HSE06-D3(BJ)": {"highest_filled": -4.48, "lowest_empty": -2.64}}, "dipole_e_Å": 0.39, "other_bonds_since_the_reactants": "In5–As105 formed"}, {"state": "the leaving gas", "is": "a molecule of HCl", "lengths_Å": {"H119–Cl104": 1.28}, "stiff_vibrations_per_cm": [2973], "bonded_neighbours_Å": {"Cl104": "H119 1.28", "H119": "Cl104 1.28"}, "bader_charges_e": {"Cl104": -0.29, "H119": 0.29}, "homo_lumo_gap_eV": {"r²SCAN+rVV10": 7.77, "HSE06-D3(BJ)": 8.29}}]}, "structures": {"about": "Positions in Å of the reacting groups and the atoms that hold them, with the vacuum along +z. The slab is periodic in its plane, so two bonded atoms may be printed a cell apart. The minima and saddles are r²SCAN+rVV10's.", "the path's start": "In4 9.61 4.31 18.34; In5 5.92 6.39 18.05; P13 10.86 2.19 17.54; P14 7.16 4.16 17.59; P17 10.67 6.53 17.75; Cl104 9.55 3.97 20.74; As105 6.26 6.20 20.87; C106 7.30 7.54 21.91; C107 6.57 8.87 21.75; H108 7.11 9.65 22.29; H109 6.52 9.17 20.70; H110 5.55 8.83 22.15; C111 7.35 7.11 23.37; H112 7.91 7.86 23.94; H113 6.36 7.03 23.80; H114 7.87 6.16 23.48; C115 8.70 7.62 21.31; H116 9.28 8.37 21.86; H117 9.22 6.67 21.38; H118 8.68 7.93 20.26; H119 6.84 4.91 21.38; H120 4.99 6.18 21.69", "the saddle": "In4 9.47 4.44 18.14; In5 6.06 6.35 18.24; P13 10.82 2.27 17.63; P14 7.08 4.10 17.41; P17 10.67 6.60 17.70; Cl104 10.97 4.34 21.17; As105 7.71 5.67 20.36; C106 7.99 7.12 21.74; C107 6.73 7.97 21.81; H108 6.86 8.77 22.55; H109 6.53 8.45 20.84; H110 5.85 7.38 22.09; C111 8.28 6.48 23.10; H112 8.45 7.27 23.84; H113 7.43 5.88 23.45; H114 9.16 5.85 23.07; C115 9.18 7.95 21.27; H116 9.33 8.79 21.97; H117 10.10 7.36 21.25; H118 9.02 8.37 20.28; H119 9.74 4.80 20.84; H120 6.96 4.66 21.20", "the path's end": "In4 9.44 4.47 18.20; In5 6.06 6.33 18.21; P13 10.80 2.29 17.65; P14 7.08 4.08 17.38; P17 10.67 6.60 17.67; Cl104 11.50 4.49 21.15; As105 7.84 5.59 20.31; C106 8.22 6.97 21.74; C107 6.95 7.80 21.90; H108 7.11 8.56 22.68; H109 6.69 8.31 20.98; H110 6.10 7.18 22.21; C111 8.58 6.28 23.05; H112 8.79 7.05 23.81; H113 7.77 5.66 23.42; H114 9.48 5.66 22.96; C115 9.36 7.85 21.24; H116 9.53 8.66 21.95; H117 10.29 7.29 21.14; H118 9.14 8.29 20.27; H119 10.26 4.79 20.83; H120 7.21 4.50 21.16"}, "notes_on_the_results": {"doubts": ["In the adsorbed complex, from which the barrier counts, the gas is bonded to In3 and not to the reacting site. By the saddle that hold has given way to In5–As105, and the value includes that change."]}, "run_times": ["relaxations with the learned potential PET-MAD and D3(BJ) (104 atoms): 26 s on 8 vCPUs (Intel Xeon).", "search for the step's paths with the learned potential PET-MAD and D3(BJ), 2 runs (120 atoms): 1,238 to 1,551 s each on 16 vCPUs (Intel Xeon).", "r²SCAN+rVV10 relaxation in our DFT code, with the learned potential PET-MAD choosing the steps, 12 runs (104 to 120 atoms): 141 to 424 s each on 16 vCPUs (AMD EPYC, Intel Xeon, Intel Xeon 6975P-C).", "r²SCAN+rVV10 single point in our DFT code, with a search for lower electronic states, 15 runs (104 to 120 atoms): 288 to 614 s each on 16 vCPUs (AMD EPYC 9755, Intel Xeon).", "r²SCAN+rVV10 relaxation of a molecule in our DFT code, with the learned potential PET-MAD choosing the steps, 2 runs (2 to 16 atoms): 36 to 37 s each on 8 vCPUs (AMD EPYC, Intel Xeon).", "r²SCAN+rVV10 single point of a molecule in our DFT code, with a search for lower electronic states, 4 runs (2 to 16 atoms): 24 to 82 s each on 8 vCPUs (AMD EPYC, Intel Xeon).", "r²SCAN+rVV10 search for saddles and their ends in our DFT code, with the learned potential PET-MAD choosing the steps (120 atoms): 1,673 s on 16 vCPUs (Intel Xeon).", "rev-vdW-DF2 single point of a molecule in our DFT code, with a search for lower electronic states, 2 runs (2 to 16 atoms): 9 to 18 s each on 8 vCPUs (AMD EPYC).", "RPBE single point of a molecule in our DFT code, with a search for lower electronic states, 2 runs (2 to 16 atoms): 15 to 60 s each on 8 vCPUs (AMD EPYC, Intel Xeon).", "HSE06-D3(BJ) single point of a molecule in our DFT code, with a search for lower electronic states, 2 runs (2 to 16 atoms): 9 to 27 s each on 8 vCPUs (AMD EPYC).", "ωB97M-V single point of a molecule in our DFT code, with a search for lower electronic states, 2 runs (2 to 16 atoms): 60 to 115 s each on 8 vCPUs (AMD EPYC, Intel Xeon).", "rev-vdW-DF2 single point in our DFT code, with a search for lower electronic states, 2 runs (104 to 118 atoms): 223 to 310 s each on 16 vCPUs (AMD EPYC, Intel Xeon).", "RPBE single point in our DFT code, with a search for lower electronic states, 2 runs (104 to 118 atoms): 167 to 454 s each on 16 vCPUs (Intel Xeon).", "HSE06-D3(BJ) single point in our DFT code, with a search for lower electronic states, 2 runs (104 to 118 atoms): 30 to 43 s each on one H100.", "ωB97M-V single point in our DFT code, with a search for lower electronic states, 2 runs (104 to 118 atoms): 112 to 139 s each on one H100.", "r²SCAN+rVV10 single point in our DFT code, with a search for lower electronic states, 2 runs (104 to 118 atoms): 563 to 714 s each on 32 vCPUs (Intel Xeon).", "rev-vdW-DF2 single points on 5 structures in our DFT code, with a search for lower electronic states (120 atoms): 1,127 s on 16 vCPUs (Intel Xeon 6975P-C).", "RPBE single points on 5 structures in our DFT code, with a search for lower electronic states (120 atoms): 1,830 s on 16 vCPUs (AMD EPYC 9755).", "HSE06-D3(BJ) single points on 5 structures in our DFT code, with a search for lower electronic states (120 atoms): 192 s on one H100.", "ωB97M-V single points on 5 structures in our DFT code, with a search for lower electronic states (120 atoms): 593 s on one H100.", "r²SCAN+rVV10 single points on 5 structures in our DFT code, with a search for lower electronic states (120 atoms): 4,770 s on 32 vCPUs (AMD EPYC 9755).", "r²SCAN+rVV10 force constants by finite differences in our DFT code, 6 runs (104 to 120 atoms): 917 to 3,997 s each on 16 vCPUs (AMD EPYC, AMD EPYC 9755, Intel Xeon).", "r²SCAN+rVV10 force constants by finite differences in our DFT code, 2 runs (2 to 16 atoms): 74 to 95 s each on 8 vCPUs (AMD EPYC, Intel Xeon).", "search for paths from the adsorbed complex with the learned potential PET-MAD and D3(BJ) (120 atoms): 2,480 s on 8 vCPUs (AMD EPYC 9755).", "r²SCAN+rVV10 search for a saddle in our DFT code, with the learned potential PET-MAD choosing the steps (120 atoms): 455 s on 16 vCPUs (Intel Xeon 6975P-C).", "search for the lowest product with the learned potential PET-MAD and D3(BJ), 2 runs (120 atoms): 265 to 399 s each on 16 vCPUs (Intel Xeon)."]}